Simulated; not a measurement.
{"formula": "BaTiRuP2", "space_group": "I-4m2", "property": "electric field gradients and quadrupole couplings", "method": {"name": "r²SCAN", "program": "dft", "known_error": "In our tests on 74 crystals, 83 quadrupole couplings of various elements lay typically 10% from the measured ones, and within 25% four times in five, though small ones can be far off."}, "notes": ["The gradients are for atoms at rest. Vzz is the tensor's principal value of largest size. A coupling is the size of eQVzz/h, for the isotope's tabulated quadrupole moment Q (Stone, IAEA, INDC(NDS)-0833, 2021)."], "caution": "Some of these results are doubtful; see the notes after them.", "structure": {"cell": {"a": 3.908, "c": 13.46}, "sites": [["Ba", "2a", 0, 0, 0], ["Ti", "2c", 0, 0.5, 0.25], ["Ru", "2d", 0, 0.5, 0.75], ["P", "4e", 0, 0, 0.3572]], "relaxed_in": "r²SCAN", "starting_structure": "a calculated one from the Alexandria database"}, "values": {"sites": {"Ba": {"Vzz_1e21_V_per_m2": -10.6, "asymmetry": 0.0, "isotope": "137Ba", "quadrupole_coupling_size_MHz": 60.6, "highest_NQR_line_MHz": 30.3}, "Ti": {"Vzz_1e21_V_per_m2": 4.55, "asymmetry": 0.0, "Vzz_axis": "along c", "isotope": "49Ti", "quadrupole_coupling_size_MHz": 27.2, "highest_NQR_line_MHz": 5.82}, "Ru": {"Vzz_1e21_V_per_m2": 1.6, "asymmetry": 0.0, "isotope": "101Ru", "quadrupole_coupling_size_MHz": 17.8, "highest_NQR_line_MHz": 5.34}, "P": {"Vzz_1e21_V_per_m2": 3.78, "asymmetry": 0.84}}}, "ground_state": {"method": "r²SCAN", "program": "dft", "energy_above_hull_meV_per_atom": 71, "magnetic_order": "none"}, "notes_on_the_results": {"notes": ["At Ba, Ru and P, a coarser mesh of k-points may change the gradient by up to a quarter, or by 0.04 × 10²¹ V/m² where it is small.", "Where the asymmetry is near 1, Vzz's sign and axis say little."]}, "run_times": {"this_property": ["r²SCAN single point with electric field gradients, 2 runs (5 atoms): 20 s (1,944 k-points) and 35 s (3,888 k-points) on 4 vCPUs (AMD EPYC)."]}}